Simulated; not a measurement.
{"formula": "Zr3SnO8", "space_group": "P-43m", "property": "dielectric response", "method": {"name": "r²SCAN perturbation theory, at 0 K", "program": "dft", "known_error": "In our tests against measurements, in r²SCAN, electronic permittivities over 5, in transition metals' compounds, were typically 16% too high (12 crystals), and static ones from 20 to 40 were 16% off (20, mostly measured at room temperature)."}, "notes": ["The indices and the reflectance, at normal incidence, hold well below the gap and above the vibrations, and the polarisability is by Clausius and Mossotti's relation.", "Tensors have x along a and y in the plane of a and b, and a Born tensor is that of the atom at its site's listed position, with a row for each direction of the field. An element's sites are numbered in the structure's order.", "The listed frequencies are harmonic, at Γ and transverse, with each degenerate set given once. Stability away from Γ wasn't calculated.", "The static permittivity is for a cell that keeps its shape, so it leaves out any part from a piezoelectric strain.", "The values leave out spin–orbit coupling.", "The remaining notes are on the crystal's structure and ground state.", "The gap in r²SCAN is typically 20 to 30% too narrow, by our tests."], "values": {"static_permittivity": 35.3, "electronic_permittivity": 5.0, "ionic_permittivity": 30.3, "refractive_index": 2.24, "principal_refractive_indices": [2.237, 2.237, 2.237], "birefringence": 0.0, "reflectance_below_the_gap": 0.146, "electronic_polarisability_Å3_per_formula_unit": 18.4, "static_permittivity_tensor": [[35.3, 0, 0], [0, 35.3, 0], [0, 0, 35.3]], "electronic_permittivity_tensor": [[5.0, 0, 0], [0, 5.0, 0], [0, 0, 5.0]], "born_charges_e": [{"site": "Zr", "mean": 5.41, "tensor": [[6.24, 0, 0], [0, 4.99, 0], [0, 0, 4.99]]}, {"site": "Sn", "mean": 4.2}, {"site": "O1", "mean": -2.39}, {"site": "O2", "mean": -2.72, "tensor": [[-2.72, 0.48, 0.48], [0.48, -2.72, 0.48], [0.48, 0.48, -2.72]]}], "infrared_active_frequencies_cm-1": [116, 188, 325, 432, 495, 709], "permittivity_that_each_adds": [12.1, 11.8, 2.62, 2.53, 1.19, 0.04], "other_optical_frequencies_cm-1": [151, 154, 270, 349, 527, 666, 726], "highest_polar_longitudinal_frequency_cm-1": 728}, "structure": {"cell": {"a": 5.128}, "sites": [["Zr", "3c", 0, 0.5, 0.5], ["Sn", "1a", 0, 0, 0], ["O", "4e", 0.2219, 0.2219, 0.2219], ["O", "4e", 0.711, 0.711, 0.711]], "relaxed_in": "r²SCAN", "starting_structure": "a calculated one from the Alexandria database"}, "ground_state": {"method": "r²SCAN", "program": "dft", "energy_above_hull_meV_per_atom": 48, "magnetic_order": "none"}, "notes_on_the_results": {"notes": ["Of the 30.3 that the ions add to the mean permittivity, 12.1 comes from the vibration at 116 cm⁻¹ (kinetic energy 53% O and 43% Sn), 11.8 from that at 188 cm⁻¹ (53% Zr, 33% O and 14% Sn) and 2.62 from that at 325 cm⁻¹ (77% Zr and 20% O). The polar vibrations' mean frequency, weighted by what each adds and taken over inverse squares, is 155 cm⁻¹.", "The lowest optical vibration's kinetic energy is 53% O and 43% Sn, and the highest one's 100% O."]}, "run_times": {"this_property": ["r²SCAN DFPT Γ-point phonons, permittivity and Born charges with their ground state (12 atoms, 5×5×5 k-mesh, further k-points of its own for the field's response): 49 s on 4 vCPUs (Intel Xeon 6975P-C)."]}}